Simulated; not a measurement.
{"formula": "MgAu2Zn5", "space_group": "Immm", "property": "orbital make-up of the electronic states", "method": {"name": "r²SCAN, with Löwdin's projections of the states", "program": "our DFT code", "known_error": "In our tests on 61 crystals, our DFT code and VASP agreed within 0.05 eV on a centre and 1 point on a share nine times in ten, but another choice of orbitals often changes a share by 10 to 60% of itself, and typically moves a centre by 0.1 eV, or by 0.3 for an early metal's d and 0.7 for a metal's p."}, "notes": ["Our DFT code projects the states on free atoms' orbitals, made orthogonal by Löwdin's method, and our own script averages over energy, so counts and shares are approximate.", "A shell's centre is the mean energy of the middle 80% of its filled states, over all its element's atoms, and its marks are the means around their 10% and 90% points. Its count includes its share of the bonds, so a formally empty shell has one too.", "In our tests against measurement (in arXiv:1505.05245 and arXiv:2007.11150), r²SCAN put the d states of Zn and Cd 1.6 to 3.2 eV too high.", "Energies are from the Fermi level, and states are counted down to −12 eV, or −17 for Zn 3d. A shell may have gaps between its marks, so its centre is a mean and needn't be a level. Weight in a distant band can pull a mark far out, and the centre too.", "Densities of states are of both spins, and are converged to about 5%, except beside narrow peaks and in dips. Those at the Fermi level are averaged over about 0.1 eV, so beside a steep edge they take in its tail.", "These states are calculated without spin–orbit coupling, which would split Au 5d."], "caution": "Some of these results are doubtful; see the notes after them.", "values": {"filled_shells": {"Au 5d": {"electrons_per_atom": 9.8, "centre_eV": -5.48, "lower_mark_eV": -7.2, "upper_mark_eV": -4.5}, "Zn 3d": {"electrons_per_atom": 10.0, "centre_eV": -7.73, "lower_mark_eV": -8.2, "upper_mark_eV": -7.0}}, "states_at_the_fermi_level_per_eV_per_atom": 0.28, "mean_states_per_eV_per_atom_in_ranges_from_the_fermi_level": {"−1.5 to 0 eV": 0.29, "−0.3 to 0 eV": 0.27, "0 to 0.3 eV": 0.28, "0 to 1.5 eV": 0.29}, "shares_at_the_fermi_level_percent": {"Au 5d": 4, "Zn 3d": 1, "the rest": 95}, "states_at_the_fermi_level_per_eV_per_atom_of_its_element": {"Au 5d": 0.047, "Zn 3d": 0.005}}, "structure": {"cell": {"a": 4.235, "b": 7.755, "c": 8.302}, "sites": [["Mg", "2a", 0, 0, 0], ["Au", "4j", 0.5, 0, 0.1951], ["Zn", "2d", 0.5, 0, 0.5], ["Zn", "8l", 0, 0.1685, 0.339]], "relaxed_in": "r²SCAN", "starting_structure": "a calculated one from the Alexandria database"}, "ground_state": {"method": "r²SCAN", "program": "our DFT code", "energy_above_hull_meV_per_atom": 87, "magnetic_order": "none"}, "notes_on_the_results": {"notes": ["Within 1.5 eV of the Fermi level the density of states, per eV and atom and averaged over about 0.1 eV, is highest (0.33) at +1.30 eV. Within 1.5 eV of the Fermi level it is lowest (0.27) at −0.30 eV.", "The rest of the states lies in shells that aren't named, such as most elements' outer s, or in no orbital, as between the atoms. At the Fermi level it is so large that the named shells are a poor description. Most metals' empty p shells aren't projected on, so their neighbours' counts and shares take in part of that weight.", "The remaining notes are on the crystal's structure and ground state.", "Started from a learned potential's guess instead, DFT relaxes the crystal into another form, with space group Immm and 16.16 Å³ per atom, which is 51 meV per atom lower, and which the energy above the hull doesn't count."]}, "run_times": {"this_property": ["Our DFT code, r²SCAN single point with density of states (8 atoms, 10×10×10 k-mesh, 17×17×17 k-mesh for the density of states): 25 s on 16 vCPUs (AMD EPYC)."]}}